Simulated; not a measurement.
{"formula": "C6H11N9O10", "space_group": "P2_1", "property": "core-level binding energy in X-ray photoemission", "of": {"line": "C 1s"}, "method": {"name": "HSE06 without the valence electrons' spin–orbit coupling, with a core electron taken out of one atom in a supercell of 144 atoms, and the valence electrons relaxed (ΔSCF)", "program": "dft", "known_error": "In our tests without moments, this calculation in HSE06 missed 25 measured lines of B to Ti by 0.45 eV on average, mostly on the low side."}, "notes": ["The hole leaves the supercell charged. The DFT code adds 0.73 eV for its periodic images, with the electrons' permittivity of 2.5 to 2.7 that it gives in r²SCAN.", "Counted from the valence band's top, an energy tells as much of that top as of the atom's charge, and a spectrum that is counted from the Fermi level would lie higher.", "The sites of C are numbered as the structure lists them, and a value without a site is the mean over its atoms.", "The energies are the calculation's own, with no measured line to set their scale. In the supercell, the DFT code's search for a lower state of the electrons was off. Satellites, vibrations and surfaces are left out.", "The remaining notes are on the crystal's structure and ground state.", "In a crystal of molecules, the gap in r²SCAN+rVV10 was typically 35 to 45% narrower than by G₀W₀ in our tests."], "values": {"binding_energy_from_the_valence_band_top_eV": 284.36, "binding_energy_from_the_valence_band_top_by_site_eV": {"C1": 282.82, "C2": 284.73, "C3": 286.28, "C4": 285.22, "C5": 284.47, "C6": 282.65}, "counted_from": "the valence band's top"}, "structure": {"cell": {"a": 10.729, "b": 5.416, "c": 12.194, "beta": 108.73}, "sites": [["C", "2a", 0.0747, 0, 0.2201], ["C", "2a", 0.1686, 0.5442, 0.9041], ["C", "2a", 0.2531, 0.6556, 0.7428], ["C", "2a", 0.3272, 0.893, 0.8961], ["C", "2a", 0.3641, 0.9082, 0.624], ["C", "2a", 0.388, 0.464, 0.2951], ["H", "2a", 0.0353, 0.8312, 0.2439], ["H", "2a", 0.1191, 0.1138, 0.2965], ["H", "2a", 0.149, 0.9557, 0.1798], ["H", "2a", 0.1568, 0.4932, 0.5409], ["H", "2a", 0.1676, 0.3535, 0.8762], ["H", "2a", 0.2066, 0.5561, 0.9978], ["H", "2a", 0.2949, 0.821, 0.5491], ["H", "2a", 0.3175, 0.4776, 0.342], ["H", "2a", 0.3428, 0.3709, 0.2126], ["H", "2a", 0.3602, 0.1077, 0.6135], ["H", "2a", 0.4204, 0.6469, 0.2802], ["O", "2a", 0.0458, -0.0039, 0.6941], ["O", "2a", 0.0615, 0.991, 0.5211], ["O", "2a", 0.1018, 0.9731, 0.9619], ["O", "2a", 0.1071, 0.4192, 0.1309], ["O", "2a", 0.1327, 0.4926, 0.4528], ["O", "2a", 0.1933, 0.4952, 0.6751], ["O", "2a", 0.369, 0.8291, 0.0888], ["O", "2a", 0.3728, 0.0298, 0.3802], ["O", "2a", 0.4046, 0.1945, 0.0308], ["O", "2a", 0.4152, 0.4658, 0.564], ["N", "2a", -0.0003, 0.4937, 0.4106], ["N", "2a", 0.0077, 0.8513, 0.8997], ["N", "2a", 0.0344, 0.631, 0.8614], ["N", "2a", 0.2572, 0.6818, 0.8569], ["N", "2a", 0.3265, 0.8512, 0.7257], ["N", "2a", 0.3693, 0.9787, 0.014], ["N", "2a", 0.3707, 0.9976, 0.8202], ["N", "2a", 0.4862, 0.0962, 0.3945], ["N", "2a", 0.4958, 0.8299, 0.6363]], "relaxed_in": "r²SCAN+rVV10", "starting_structure": "a measured one from the Crystallography Open Database"}, "ground_state": {"method": "r²SCAN+rVV10", "program": "dft", "energy_above_hull_meV_per_atom": 580, "magnetic_order": "none"}, "notes_on_the_results": {"notes": ["The same calculation in plain r²SCAN gives a mean of 285.28 eV. Part of that difference is the core's own, and alike in all of the element's crystals.", "The remaining notes are on the crystal's structure and ground state.", "Its volume ends 6% smaller than in the measured structure from which it began. The calculation leaves out thermal and zero-point expansion."]}, "run_times": {"this_property": ["HSE06 single point (72 atoms, 8 k-points): 95 s on 16 vCPUs (Intel Xeon).", "r²SCAN DFPT permittivity and Born charges with their ground state (72 atoms, 32 k-points, further k-points of its own for the field's response): 76 s on 16 vCPUs (Intel Xeon).", "pydefect, image-charge correction: 1 s on 4 vCPUs (AMD EPYC).", "HSE06 ΔSCF core-level binding energy from a ground state and a spin-polarised core-hole run, 6 runs (144 atoms, 4 k-points): 20 to 35 min each on 32 vCPUs (Intel Xeon), summing to 2.5 h.", "r²SCAN+rVV10 single point (72 atoms, 8 k-points): 13 s on 16 vCPUs (Intel Xeon).", "r²SCAN single point (72 atoms, 8 k-points): 24 s on 4 vCPUs (Intel Xeon).", "r²SCAN ΔSCF core-level binding energy from a ground state and a spin-polarised core-hole run, 6 runs (144 atoms, 4 k-points): 97 s to 2.8 min each on 16 vCPUs (Intel Xeon), summing to 13 min.", "Together these used 84 vCPU-hours."]}}